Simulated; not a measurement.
{"formula": "BaMg2As2", "space_group": "Pnma", "property": "effective masses", "method": {"name": "r²SCAN+rVV10 without spin–orbit coupling or phonons, as the bare bands' conductivity masses, averaged over each edge's carriers at 300 K", "program": "The DFT code and BoltzTraP2 26.3.1", "known_error": "In our tests against HSE06 with spin–orbit coupling, r²SCAN's mean masses were 8% off for the electrons of 12 semiconductors and 13% off for the holes of nine, which were mostly too light."}, "notes": ["A carrier's mass is the harmonic mean over directions.", "The distance to the next band is the least at one k-point, among the states within 0.1 eV of the edge.", "The remaining notes are on the crystal's structure and ground state.", "The gap in r²SCAN+rVV10 is typically 20 to 30% too narrow, by our tests."], "values": {"electron_mass_mₑ": 0.47, "electron_masses_by_direction_mₑ": {"along b": 0.23, "along a": 0.7, "along c": 1.6}, "electron_density_of_states_mass_mₑ": 0.64, "effective_density_of_conduction_states_at_300_K_per_cm3": 1.3e+19, "conduction_bottom_at": "Γ", "distance_to_the_next_conduction_band_eV": 0.26, "hole_mass_mₑ": 0.79, "hole_masses_by_direction_mₑ": {"along a": 0.46, "along b": 1.2, "along c": 1.3}, "hole_density_of_states_mass_mₑ": 0.92, "effective_density_of_valence_states_at_300_K_per_cm3": 2.2e+19, "valence_top_at": "Γ", "distance_to_the_next_valence_band_eV": 0.01}, "structure": {"cell": {"a": 10.556, "b": 4.375, "c": 11.241}, "sites": [["Ba", "4c", 0.2476, 0.25, 0.1798], ["Mg", "4c", 0.4076, 0.25, 0.4493], ["Mg", "4c", 0.4541, 0.25, 0.8958], ["As", "4c", 0.0135, 0.25, 0.8343], ["As", "4c", 0.1609, 0.25, 0.4685]], "relaxed_in": "r²SCAN+rVV10", "starting_structure": "a guess, made by putting other elements into another crystal's structure, and relaxing or resizing it with learned potentials"}, "ground_state": {"method": "r²SCAN+rVV10", "program": "dft", "energy_above_hull_meV_per_atom": 34, "magnetic_order": "none"}, "notes_on_the_results": {"notes": ["The remaining notes are on the crystal's structure and ground state.", "The crystal lies 34 meV per atom above another structure of this formula, one from the Materials Project in space group P-3m1."]}, "run_times": {"this_property": ["r²SCAN+rVV10 single point with band energies, 6 runs (20 atoms, 20 k-points): from 14 s (bands at 28 k-points) to 44 s (bands at 251 k-points) on 16 vCPUs, summing to 3.3 min.", "BoltzTraP2, band interpolation and Boltzmann transport (20 atoms, 8 bands, 625 irreducible k-points): 7 s on 4 vCPUs (AMD EPYC).", "Together these used 54 vCPU-minutes."]}}